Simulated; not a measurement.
{"formula": "U2Ru3Si5", "space_group": "C2/c", "property": "magnetic ground state among collinear orders", "method": {"name": "r²SCAN", "program": "dft", "known_error": "On compounds of Ce, Yb and the actinides in our tests, it told rightly whether a magnet has a net moment or is an antiferromagnet in 29 of 41, and gave moments to 30 of 43 that have no magnetic order."}, "notes": ["The moments are spins alone, and a site's is that within a sphere whose radius is about 0.4 of its atom's shortest bond.", "The values with spin–orbit coupling rest on a further run, with no atom moved and the spins started along c. All the others leave it out.", "A partly filled 5f shell has several states in r²SCAN, and a calculation can end in one that is up to 0.1 eV per atom above the lowest, with another gap and another ranking of the magnetic orders. In our tests, r²SCAN's volumes for metals with moments on uranium ran from 4% too small to 7% too large.", "The moments on uranium are the spins alone, without the orbital moment, which opposes the spin and is usually as large or larger. The real moments on uranium, and their order, may be quite different, and in many such metals they vanish.", "The fillings of the 5f orbitals in these states weren't compared, so some of the difference between them may not be a coupling of the spins.", "DFT can miss strong correlation in the 5f bands of uranium, so the real states at the Fermi level may be quite different.", "r²SCAN can give a metal moments that are too large, or that the real one lacks, and can choose the wrong order."], "caution": "Some of these results are doubtful; see the notes after them.", "values": {"magnetic_order": "antiferromagnetic", "kind_of_order_is_decided_in_this_method": true, "net_moment_μB_per_formula_unit": 0.0, "site_moments_μB": {"U": [2.12, -2.12]}, "with_spin_orbit": {"sizes_of_spin_moments_μB": {"U": 1.92}}, "without_it_on_the_same_k_points": {"sizes_of_spin_moments_μB": {"U": 2.12}}, "list_of_orders": [{"order": "the ground state's order (spins opposed in all of the U–U pairs at 3.90 Å, all at 4.04 Å, none at 4.29 Å and all at 5.18 Å)", "energy_meV_per_magnetic_atom": -37}, {"order": "spins opposed in none of the U–U pairs at 3.90 Å, none at 4.04 Å, none at 4.29 Å and all at 5.18 Å", "energy_meV_per_magnetic_atom": -23}, {"order": "spins opposed in none of the U–U pairs at 3.90 Å, none at 4.04 Å, all at 4.29 Å and all at 5.18 Å", "energy_meV_per_magnetic_atom": -21}, {"order": "spins opposed in all of the U–U pairs at 3.90 Å, all at 4.04 Å, all at 4.29 Å and all at 5.18 Å", "energy_meV_per_magnetic_atom": -19.5}, {"order": "parallel spins", "energy_meV_per_magnetic_atom": 0}]}, "structure": {"cell": {"a": 11.121, "b": 11.883, "c": 5.693, "beta": 119.15}, "sites": [["U", "8f", 0.2299, 0.1363, 0.2383], ["Ru", "4e", 0, 0.4998, 0.25], ["Ru", "8f", 0.0999, 0.145, 0.626], ["Si", "4e", 0, 0.0092, 0.25], ["Si", "4e", 0, 0.2831, 0.25], ["Si", "4e", 0, 0.7059, 0.25], ["Si", "8f", 0.1629, 0.4024, 0.1593]], "relaxed_in": "r²SCAN", "starting_structure": "a calculated one from the Materials Project"}, "ground_state": {"method": "r²SCAN", "program": "dft", "energy_above_hull_meV_per_atom": 0}, "notes_on_the_results": {"notes": ["By their coarse meshes of k-points, the list's energies can be several meV off.", "Spins are opposed in all of the U–U pairs at 3.88 Å and in all at 4.01 Å. The spins form (110) layers 1.4 to 2.0 Å apart, two up and two down.", "This is the lowest state found from 11 collinear starts. The list's distances and energies, per U, are from rougher runs with fewer k-points, on the structure relaxed from parallel spins. With the two compared states relaxed and with the full k-points, this state lies 42 meV per U below parallel spins. The list leaves out further states, from −18.4 up."]}}